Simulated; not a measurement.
{"formula": "Y3IrGa3Ge2", "space_group": "P-62m", "property": "plasma frequency and Fermi velocity", "method": {"name": "r²SCAN", "program": "The DFT code and BoltzTraP2 26.3.1", "known_error": "In our tests on 28 metals, its plasma frequencies missed the measured ones by 13% in the median and were mostly too high, most of all in the magnets Fe and FeSn, at 1.7 and 2.6 times the measured."}, "notes": ["BoltzTraP2 interpolated the bands from 126 irreducible k-points. The sums over the Fermi surface are at 300 K, without spin–orbit coupling. The plasma frequency is Drude's, unscreened. All electrons are taken to have one mean free path λ, which isn't calculated. Correlations that make electrons heavier are left out."], "structure": {"cell": {"a": 6.967, "c": 4.197}, "sites": [["Y", "3f", 0.4113, 0, 0], ["Ir", "1a", 0, 0, 0], ["Ga", "3g", 0.7697, 0, 0.5], ["Ge", "2d", "1/3", "2/3", 0.5]], "relaxed_in": "r²SCAN", "starting_structure": "a calculated one from the Alexandria database"}, "values": {"plasma_frequency_eV": 2.94, "rms_fermi_velocity_1e5_m_per_s": 5.33, "resistivity_times_mean_free_path_1e-16_ohm_m2": 31.4, "lowest_plasma_frequency_eV": 2.75, "highest_plasma_frequency_eV": 3.29, "resistivity_times_mean_free_path_along_best_axis_1e-16_ohm_m2": 22.2, "resistivity_times_mean_free_path_along_worst_axis_1e-16_ohm_m2": 39.6}, "ground_state": {"method": "r²SCAN", "program": "dft", "energy_above_hull_meV_per_atom": 0, "magnetic_order": "none"}, "notes_on_the_results": {"notes": ["The plasma frequency is 2.75 eV in the ab plane and 3.29 along c, with a root mean square of 2.94. On their own k-mesh, these sums have 0.23 states per eV and atom at the Fermi level.", "The resistivity times λ is 39.6 × 10⁻¹⁶ Ω m² in the ab plane and 22.2 along c, with a harmonic mean of 31.4."]}, "run_times": {"this_property": ["r²SCAN single point with band energies (9 atoms, 360 k-points, bands at 48 k-points): 23 s on 4 vCPUs (AMD EPYC).", "r²SCAN single point with band energies, 2 runs (9 atoms, 360 k-points): 9 s (bands at 126 k-points) and 21 s (bands at 320 k-points) on 16 vCPUs (AMD EPYC).", "BoltzTraP2, band interpolation and Boltzmann transport, 2 runs (9 atoms, 5 bands): 3 s (48 irreducible k-points) and 5 s (126 irreducible k-points) on 4 vCPUs (AMD EPYC).", "Together these used 10 vCPU-minutes."]}}